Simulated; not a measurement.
{"formula": "Cu(BF4)F", "space_group": "P4/n", "property": "magnetic ground state among collinear orders", "method": {"name": "r²SCAN", "program": "dft", "known_error": "On insulators without a U in our tests, it told rightly whether a magnet has a net moment or is an antiferromagnet in 124 of 135, missed measured ordered moments by 0.4 μB on average, and gave an order to 9 of 22 that really have none. Its competing phases and elements may have used any of our builds. Put on one zero, their energies agreed within 0.13 meV per atom in nine of ten, but about one magnetic run in fifty ended in another state."}, "notes": ["The moments are spins alone, and a site's is that within a sphere whose radius is about 0.4 of its atom's shortest bond."], "caution": "Some of these results are doubtful; see the notes after them.", "structure": {"origin_choice": 2, "cell": {"a": 6.355, "c": 3.735}, "sites": [["Cu", "2c", 0.25, 0.25, 0.1991], ["B", "2a", 0.25, 0.75, 0], ["F", "2c", 0.25, 0.25, 0.6996], ["F", "8g", 0.078, 0.69, 0.7883]], "relaxed_in": "r²SCAN", "starting_structure": "a guess, made by putting other elements into another crystal's structure, and relaxing or resizing it with learned potentials"}, "values": {"magnetic_order": "antiferromagnetic", "kind_of_order_is_decided_in_this_method": true, "net_moment_μB_per_formula_unit": 0.0, "site_moments_μB": {"Cu": [0.76, -0.76]}, "list_of_orders": [{"order": "the ground state's order (spins opposed in all of the Cu–Cu pairs at 3.74 Å, none at 4.74 Å and none at 6.36 Å)", "energy_meV_per_magnetic_atom": -78}, {"order": "spins opposed in all of the Cu–Cu pairs at 3.74 Å, all at 4.74 Å and none at 6.36 Å", "energy_meV_per_magnetic_atom": -78}, {"order": "spins opposed in all of the Cu–Cu pairs at 3.74 Å, half at 4.74 Å and half at 6.36 Å", "energy_meV_per_magnetic_atom": -78}, {"order": "spins opposed in all of the Cu–Cu pairs at 3.74 Å, half at 4.74 Å and all at 6.36 Å", "energy_meV_per_magnetic_atom": -78}, {"order": "parallel spins", "energy_meV_per_magnetic_atom": 0}]}, "ground_state": {"method": "r²SCAN", "program": "dft", "energy_above_hull_meV_per_atom": 13}, "notes_on_the_results": {"notes": ["By their coarse meshes of k-points, the list's energies can be several meV off.", "The crystal lies 13 meV per atom above another structure of this formula, one from Alexandria in space group C2/c.", "Spins are opposed in all of the Cu–Cu pairs at 3.73 Å and in none at 4.73 Å. The spins form (001) layers 1.5 to 2.2 Å apart, two up and two down. The pairs that F bridges at over 140° are Cu–F–Cu at 3.73 Å (180°), all opposed.", "This is the lowest state found from 11 collinear starts. The list's distances and energies, per Cu, are from rougher runs with fewer k-points, on the structure relaxed from parallel spins. With the two compared states relaxed and with the full k-points, this state lies 78 meV per Cu below parallel spins. The list leaves out further states, from −41 up.", "Without a U, the gap in r²SCAN of a compound with moments on an open d shell can be several times too narrow."]}}